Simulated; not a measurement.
{"formula": "SrAg2GeSe2S2", "space_group": "C2", "property": "spin–orbit splittings at the band edges", "method": {"name": "r²SCAN with spin–orbit coupling", "program": "dft", "known_error": "In our tests on 11 semiconductors with no atom heavier than tellurium, r²SCAN's split-off energies were typically 5% under the measured ones (in Carrier and Wei, arXiv:cond-mat/0403409), while its gaps are usually too narrow, and its spin splittings have had only one test against measurement (Sakano et al., arXiv:1205.3005)."}, "notes": ["The bands, and so the gap, were made self-consistent with spin–orbit coupling, with no atom moved.", "Coordinates of k are in the reciprocal axes of the conventional cell.", "The remaining notes are on the crystal's structure and ground state.", "r²SCAN puts Cu's and Ag's filled d levels too high, so such a compound's gap is typically 0.6 to 1.1 eV too narrow, and can close."], "caution": "Some of these results are doubtful; see the notes after them.", "values": {"r²SCAN_gap_without_the_coupling_eV": 0.57, "r²SCAN_gap_with_the_coupling_eV": 0.57, "valence_top_at": "zone-boundary point k = (1, 0, 0)", "conduction_bottom_at": "Γ", "valence_spin_splitting_meV": 0, "valence_spin_splitting_coefficient_α_eV_Å": "under 0.05", "conduction_spin_splitting_meV": 0, "conduction_spin_splitting_coefficient_α_eV_Å": 0.14}, "structure": {"cell": {"a": 10.447, "b": 7.096, "c": 6.952, "beta": 131.37}, "sites": [["Ag", "4c", 0.1927, 0, 0.207], ["Sr", "2a", 0, 0.4992, 0], ["Ge", "2b", 0, 0.0142, 0.5], ["Se", "4c", 0.1662, 0.8131, 0.8604], ["S", "4c", 0.1661, 0.1918, 0.4793]], "relaxed_in": "r²SCAN", "starting_structure": "a calculated one from the Open Quantum Materials Database"}, "ground_state": {"method": "r²SCAN", "program": "dft", "energy_above_hull_meV_per_atom": 8, "magnetic_order": "none"}, "notes_on_the_results": {"notes": ["r²SCAN's gap with the coupling, 0.57 eV, is well under HSE06's with spin–orbit coupling, 1.07, which can make the spin splittings many times too large.", "Without the coupling, neither edge is a threefold level that lies clear of the other bands, so no split-off energy is given.", "Spins at the valence edge: the band's two branches lie within 1 meV of each other. Near the zone-boundary point k = (1, 0, 0) they have no splitting that is linear in k, or one with a coefficient under 0.05 eV Å. The fit gives about 0.025, which is too small to be resolved here.", "Spins at the conduction edge: the band's two branches lie within 1 meV of each other. Near Γ they part by 2αk, with a linear coefficient α of 0.14 eV Å roughly along [0 0 1], 0.08 along [3 0 2], and next to nothing at right angles to both. The spins mix Rashba's pattern with Dresselhaus's. Their component along any one axis makes up at most 74% of their squared length, with each direction of k weighted by its splitting squared. Rashba's pattern makes up 85% of the spins' squared length, with the same weights."]}, "run_times": {"this_property": ["r²SCAN+SOC single point with band energies (8 atoms, 72 k-points, with a search for the band edges over many further k-points): 38 s on 16 vCPUs (AMD EPYC)."]}}